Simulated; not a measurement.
{"property": "capture of carriers at a defect's level", "host": "wurtzite GaN", "formula": "GaN", "space_group": "P6_3mc", "defect": "Ca on a site of Ga next to Ca on a site of Ga", "symbol": "Ca_Ga–Ca_Ga", "level": "(-1/-2)", "series": ["Capture at the levels of Ca_Ga–Ca_Ga in wurtzite GaN", "Capture at the (-1/-2) level of Ca_Ga in wurtzite GaN, alone and with a neighbouring defect"], "method": "Every value is calculated by DFT, and not measured, in our plane-wave PAW DFT code. Each is under its method's name: the screened hybrid HSE06; DD-r²SCAN, which is r²SCAN with a share of 1/ε∞ = 0.184 of unscreened exact exchange; the middle-range hybrid HISS; or plain r²SCAN, whose gap is too narrow. The cell has 156 sites, on r²SCAN's lattice, with one mean-value k-point and smooth cutoffs centred on 480 eV (HSE06 and HISS) and 510 eV (DD-r²SCAN and r²SCAN). Each charge's start came from a search of many sites, shapes and spins in r²SCAN and HSE06, on an earlier build. HSE06 relaxed those starts. To find two states that a downhill path joins, one charge's structure is then given the other charge and relaxed. Each method relaxed both states at those spins, and followed each along the line through the minima, with closed shells kept unpolarised. Lower electronic states were searched for at both minima's structures, and not at the other points. The points take a looser SCF tolerance than the default, which moved a test's energy by under 0.2 meV. Where the carrier leaves its orbital on the defect, the difference of the two curves is extended as a straight line. Levels have Kumagai and Oba's correction (Phys. Rev. B 89, 195205), and count from that method's own band edges. The ions beyond the cell are added, as a second vibration that a point charge displaces, to the relaxation energies, Huang–Rhys factors, light, barriers and cross-sections. Cross-sections follow Alkauskas, Yan and Van de Walle (Phys. Rev. B 90, 075202), on each method's anharmonic curves. All take HSE06's electron–phonon coupling with the bands within 26 meV of the edge, uncorrected for the cell's charge, and a point charge's Sommerfeld factor at HSE06's harmonic mean mass. That analysis is by our own code. There is no spin–orbit coupling, dispersion term, vibrational entropy or narrowing of the gap by vibrations.", "lab_check": {"result": "This kind missed most of the marks that were set before it was compared with measurements. Only its levels passed. The figures are HSE06's, mostly for Si, Ge and GaN, and no gate oxide or silicon nitride was checked.", "levels": "Passed in HSE06 and DD-r²SCAN, and missed in the other two. 55 of 57 were found, and missed by 0.13 eV on average (10% of the gap), and by up to 0.67. DD-r²SCAN's missed by 0.13, HISS's by 0.18 and r²SCAN's by 0.28. Differences within a host missed by 0.14 eV, which is 90% of their mean size, though those over 0.2 eV had the right sign in 93% of pairs. The only three in oxides (Ga₂O₃ and ZnO) were all about 0.4 eV too shallow (34 to 71% of their depth). HSE06's gaps of GaN and AlN are 8% too narrow, and the other hybrids' 5 to 16% too wide. Oxides' gaps may be further off.", "relaxation_energies": "Missed. 20 were too large by 0.17 eV on average (53% of the measured mean), as an offset and not a factor, and the other hybrids' were larger still. In GaN about 0.07 eV of that comes from how the measured ones are defined. Changes within a host were good to 28%, and those over 0.1 eV had the right sign in 96% of pairs. Ten phonon energies were 37% too low, largely as they leave out the ions beyond the cell.", "light": "Missed. All 16 energies were too low, by 0.45 eV on average (17%; DD-r²SCAN's missed by 12% and HISS's by 11%) and by up to 1.3 in ZnO, though changes over 0.2 eV within a host all had the right sign. Ten widths in GaN were within 11% on average, but their order was unreliable.", "cross_sections": "Missed badly. 30 of 44 got a value. The 16 that release under three times their relaxation energy were off by a median factor of 10, and by up to 10⁵. The other 14 were off by a median factor of about 6,000, and by up to 10¹⁰ or more, nearly all too low, as were all 7 at attractive centres.", "barriers": "Missed. The cross-sections' own had a value for only 11, which missed by 0.02 eV on average, or as much as their size. Of the 16 classical barriers on the curves, 8 were under 0.1 eV, and the rest were 0.12 to 2.3 eV. So a high barrier or a small cross-section here doesn't show that the real capture is slow."}, "known_error": "A random sample, of 69 levels of 25 defects, was repeated in HSE06 in a cell about twice as large, at one k-point. In gaps over 2 eV the levels moved by 0.3% of the gap on average, the relaxation energies by 1.5% of their mean and the barriers by 5% of theirs. In narrower gaps those were 1.3%, 7% and 27%, the last mostly in a few cases. Cross-sections typically moved under twofold, but at worst by over 10⁵ (in Ge). By the later, fuller set of those repeats, about one in nine distances between the minima, and one in seven Huang–Rhys factors, moved by 10% or more. Searching 26 crossings in all coordinates changed their barriers by about 20% of their mean, and lowered 5 by over 0.1 eV. In a small cell, VASP's HSE06 repeated 172 sums of the two relaxation energies to 0.3% of their mean in the wider gaps, and to 0.5% in the narrower. In one more it ended in another electronic state, and was 55% higher. A barrier that rests on an extended curve is rough. Searching 61 defects again, with three times the random moves, found a lower state at 7 of their 183 stable charges (4%).", "definitions": "Q is the mass-weighted distance along the straight line from the higher charge's minimum (x = 0) to the lower's (x = 1). A charge's relaxation energy is its energy at the other's structure above its own minimum. Its phonon energy is from the cell's curvature along Q about that minimum, and its Huang–Rhys factor counts the phonons in its relaxation. A barrier on the curves is the least classical energy at which the two states meet, with the carrier at its band's edge. Tunnelling or a crossing off the line can make a real activation energy far lower, and a repulsive centre's field adds to it. Marcus's is (released − λ)²/4λ, for the mean relaxation energy λ, where the two are within twofold. A capture is inverted if it releases more than the final charge's relaxation energy. Light's energies are vertical ones, between the level and that band's edge. They're given where they lie in the gap and both charges keep the carrier on the defect, and don't show that it glows. A width is at half height, for a Gaussian. It takes one vibration along the line for all those in the cell, and so is narrower than they would give wherever soft and stiff ones both take part. A cross-section is for direct capture by many phonons alone, into one final structure, and is the coefficient over √(3kT/m), with the density-of-states mass. It leaves out capture through excited or hydrogen-like states, other vibrations, Auger capture and light, so a real one can be far larger. The carrier is taken to be in its band, though many oxides trap holes by themselves. A host's atom between the sites, with an empty site beside it, has sometimes just swung aside by about 1 Å, with its bonds whole. A small v is a vacancy.", "notes_with_values_in_HSE06_unless_they_name_another_method": ["Some of these results are doubtful; see the notes after them."], "band_gap_eV": {"HSE06": 3.21, "DD-r²SCAN": 3.69, "HISS": 4.06, "r²SCAN": 2.36}, "level_above_valence_band_eV": {"HSE06": 1.24, "DD-r²SCAN": 1.55, "HISS": 1.68, "r²SCAN": 0.77}, "distance_between_the_minima_u½Å": {"HSE06": 1.88, "DD-r²SCAN": 1.89, "HISS": 1.83, "r²SCAN": 1.84}, "longest_move_of_an_atom_Å": {"HSE06": 0.14, "DD-r²SCAN": 0.13, "HISS": 0.12, "r²SCAN": 0.15}, "part_of_each_relaxation_energy_from_ions_beyond_the_cell_eV": 0.14, "states": [{"charge": -1, "net_spin_μB": 1, "structure_in_HSE06": "One Ca lies on a 4-fold site of Ga, with 4 N at 2.20 to 2.24 Å. One Ca lies on a 4-fold site of Ga, with 5 N at 2.20 to 2.93 Å. Those two atoms are 3.25 Å apart.", "relaxation_is_a_rough_one_from_an_extended_curve_in": "r²SCAN", "relaxation_energy_eV": {"HSE06": 0.56, "DD-r²SCAN": 0.59, "HISS": 0.65, "r²SCAN": 0.36}, "phonon_energy_meV": {"HSE06": 32, "DD-r²SCAN": 32, "HISS": 35, "r²SCAN": 28}, "Huang_Rhys_factor": {"HSE06": 15.0, "DD-r²SCAN": 15.0, "HISS": 16.0, "r²SCAN": 9.6}}, {"charge": -2, "net_spin_μB": 0, "structure_in_HSE06": "One Ca lies on a 4-fold site of Ga, with 4 N at 2.18 to 2.24 Å. One Ca lies on a 4-fold site of Ga, with 4 N at 2.20 to 2.24 Å. Those two atoms are 3.29 Å apart.", "relaxation_energy_eV": {"HSE06": 0.63, "DD-r²SCAN": 0.65, "HISS": 0.69, "r²SCAN": 0.54}, "phonon_energy_meV": {"HSE06": 34, "DD-r²SCAN": 35, "HISS": 38, "r²SCAN": 32}, "Huang_Rhys_factor": {"HSE06": 16.0, "DD-r²SCAN": 16.0, "HISS": 16.0, "r²SCAN": 14.0}}], "electron_capture": {"reaction": "Ca_Ga–Ca_Ga(-1) + e⁻ → Ca_Ga–Ca_Ga(-2)", "centre": "repulsive", "energy_released_eV": {"HSE06": 1.97, "DD-r²SCAN": 2.14, "HISS": 2.37, "r²SCAN": 1.6}, "Marcus's_barrier_eV": {"HSE06": 0.8, "DD-r²SCAN": 0.95, "HISS": 1.09, "r²SCAN": 0.72}, "emitted_light_eV": {"HSE06": 1.34, "DD-r²SCAN": 1.5, "HISS": 1.68, "r²SCAN": 1.05}, "its_width_at_0_K_eV": {"HSE06": 0.41, "DD-r²SCAN": 0.41, "HISS": 0.43, "r²SCAN": 0.39}, "absorbed_light_that_frees_the_carrier_eV": {"HSE06": 2.53, "DD-r²SCAN": 2.73, "HISS": 3.02}, "doubts_on_the_cross_section": "In HSE06 the capture releases over three times its relaxation energy, where one vibration gives far too little, and other routes usually take over.", "direct_multiphonon_cross_section_at_300_K_cm²": {"HSE06": 8.4e-24, "DD-r²SCAN": "under 1e-24", "HISS": "under 1e-24", "r²SCAN": 7.1e-22}, "in_HSE06": {"coupling_eV_per_u½Å": 0.007, "coupling_taken_at": "Ca_Ga–Ca_Ga(-2)", "Sommerfeld_factor_at_300_K": 0.034, "coefficient_at_300_K_cm³_per_s": 2.2e-16, "cross_section_cm²": {"150 K": "under 1e-24", "450 K": 1.4e-22}, "its_activation_energy_near_300_K_eV": 0.16}}, "hole_capture": {"reaction": "Ca_Ga–Ca_Ga(-2) + h⁺ → Ca_Ga–Ca_Ga(-1)", "centre": "attractive", "energy_released_eV": {"HSE06": 1.24, "DD-r²SCAN": 1.55, "HISS": 1.68, "r²SCAN": 0.77}, "barrier_rests_on_an_extended_curve_in": "HSE06, DD-r²SCAN, HISS and r²SCAN", "Marcus's_barrier_eV": {"HSE06": 0.18, "DD-r²SCAN": 0.35, "HISS": 0.39, "r²SCAN": 0.05}, "emitted_light_eV": {"HSE06": 0.69, "DD-r²SCAN": 0.96, "HISS": 1.04}, "its_width_at_0_K_eV": {"HSE06": 0.37, "DD-r²SCAN": 0.38, "HISS": 0.41}, "absorbed_light_that_frees_the_carrier_eV": {"HSE06": 1.87, "DD-r²SCAN": 2.19, "HISS": 2.38, "r²SCAN": 1.31}, "doubts_on_the_cross_section": "With the coupling at Ca_Ga–Ca_Ga(-2) instead, HSE06 gives 5.8e-19 cm². An attractive centre often captures much faster through its hydrogen-like states.", "direct_multiphonon_cross_section_at_300_K_cm²": {"HSE06": 7.9e-17, "DD-r²SCAN": 1.9e-18, "HISS": 8.8e-19, "r²SCAN": 9.7e-16}, "its_range_among_the_hybrids_in_decades": 2.0, "in_HSE06": {"coupling_eV_per_u½Å": 0.0066, "coupling_taken_at": "Ca_Ga–Ca_Ga(-1)", "Sommerfeld_factor_at_300_K": 23.0, "coefficient_at_300_K_cm³_per_s": 7.9e-10, "cross_section_cm²": {"150 K": 6.7e-17, "450 K": 1.3e-16}, "its_activation_energy_near_300_K_eV": 0.02}}, "agreement_between_methods": {"the_level_lies": {"in the gap's lower half": "HSE06, DD-r²SCAN, HISS and r²SCAN"}, "the_lower_barrier_on_the_curves_is": {"the hole's": "HSE06, DD-r²SCAN, HISS and r²SCAN"}, "the_electron's_capture_is": {"inverted": "HSE06, DD-r²SCAN, HISS and r²SCAN"}, "the_hole's_capture_is": {"inverted": "HSE06, DD-r²SCAN, HISS and r²SCAN"}, "range_of_λ_among_the_hybrids_as_percent_of_its_mean": 12}, "atoms_in_HSE06": {"orbital_that_takes_the_carrier": "By Löwdin's projections at x = 0.5 and one k-point, which can make like atoms differ, it has 71% on N6 (mostly p), and 4% on the half of the atoms that is furthest from the defect.", "bonds_and_near_distances_that_change_most_Å_from_-1_to_-2": ["N8–Ca2 2.934 → 3.033", "N6–Ca2 2.288 → 2.197", "N6–Ga1 1.911 → 1.841", "N6–Ga2 1.910 → 1.840", "N6–Ca1 2.236 → 2.178", "N9–Ga2 1.943 → 1.980"], "columns": "atom | place at x = 0, in Å from the defect's middle | move to x = 1, in Å | moments at x = 0 and 1, in μB | Bader charges likewise", "nearest_atoms": ["Ca1 | 0.80 -0.45 1.34 | 0.05 -0.03 0.07 | 0.06 0.00 | 1.46 1.44", "Ca2 | -0.80 0.45 -1.34 | -0.01 0.01 0.08 | 0.03 0.00 | 1.45 1.44", "N1 | -0.78 2.59 -1.86 | 0.00 0.00 -0.01 | 0.00 0.00 | -1.75 -1.74", "N2 | -2.64 -0.61 -1.87 | 0.00 0.00 -0.01 | 0.00 0.00 | -1.75 -1.75", "N3 | 2.64 0.58 0.72 | 0.03 0.01 -0.01 | 0.01 0.00 | -1.75 -1.75", "N4 | 0.80 -2.57 0.72 | 0.00 -0.03 -0.01 | 0.00 0.00 | -1.75 -1.75", "N5 | 1.08 -0.61 -1.81 | 0.00 0.00 -0.01 | 0.00 0.00 | -1.76 -1.75", "N6 | -1.11 0.64 0.92 | 0.12 -0.07 0.01 | 0.71 0.00 | -1.33 -1.79", "N7 | 0.79 -0.46 3.58 | 0.01 -0.01 0.07 | 0.01 0.00 | -1.74 -1.75", "N8 | -0.77 0.45 -4.28 | 0.00 0.00 -0.02 | 0.00 0.00 | -1.70 -1.70", "Ga1 | -0.82 2.43 1.51 | -0.01 -0.11 -0.04 | 0.02 0.00 | 1.68 1.67", "Ga2 | -2.52 -0.50 1.51 | 0.09 0.06 -0.04 | 0.02 0.00 | 1.68 1.67", "N9 | -2.39 -2.31 0.81 | -0.01 0.00 0.00 | 0.00 0.00 | -1.69 -1.70"]}, "curves_in_HSE06": {"columns": "x | Q in u½Å | the cell's energy in eV above its own minimum, of Ca_Ga–Ca_Ga(-1) | of Ca_Ga–Ca_Ga(-2). Brackets mark a point that the curve leaves out, as one charge's electrons are changing their state there or before it, and a dash one that wasn't obtained.", "points": ["-2.53 | -4.75 | 2.589 | 5.351", "-1.84 | -3.46 | 1.392 | 3.590", "-1.19 | -2.25 | 0.596 | 2.215", "-0.58 | -1.08 | 0.140 | 1.175", "0.00 | 0.00 | 0.000 | 0.484", "0.25 | 0.47 | 0.026 | 0.275", "0.50 | 0.94 | 0.105 | 0.123", "0.75 | 1.41 | 0.235 | 0.031", "1.00 | 1.88 | 0.413 | 0.000", "1.53 | 2.88 | (0.832) | 0.144", "2.08 | 3.92 | – | 0.604", "2.64 | 4.97 | – | 1.402", "3.23 | 6.08 | – | 2.601"]}, "host_crystal": {"primitive_cell_Å": ["3.1839 0.0000 0.0000", "-1.5920 2.7574 0.0000", "0.0000 0.0000 5.1846"], "supercell_matrix": [[3, -1, 1], [-2, -3, 2], [1, -2, -2]], "nearest_image_Å": 12.6, "means_over_directions_in_r²SCAN": {"optical_permittivity": 5.43, "static_permittivity": 9.95, "mean_longitudinal_optical_phonon_meV": 91}, "masses_of_one_band_and_valley_in_HSE06": {"electron": {"density_of_states": 0.2, "harmonic_mean": 0.2}, "hole": {"density_of_states": 1.4, "harmonic_mean": 0.51}}}, "notes_on_the_results": {"notes_with_values_in_HSE06_unless_they_name_another_method": ["In the search for starts this pair at -2 lay above its separated parts at every Fermi level, so there it isn't bound, and would last only while they can't move."]}, "run_times": ["HSE06 relaxation and search for lower electronic states in our DFT code, 3 runs (156 atoms): 19 to 28 s each on one H100.", "HSE06 in our DFT code: both charges' relaxations, the points of both curves, and the searches for lower electronic states (156 atoms): 168 s on one H100.", "HSE06 relaxation of the perfect supercell, and band edges in the primitive cell, in our DFT code (156 atoms): 19 s on one H200.", "HSE06 electron–phonon couplings with the band edges in our DFT code (156 atoms): 133 s on one H100.", "DD-r²SCAN in our DFT code: both charges' relaxations, the points of both curves, and the searches for lower electronic states (156 atoms): 219 s on one H100.", "DD-r²SCAN relaxation of the perfect supercell, and band edges in the primitive cell, in our DFT code (156 atoms): 17 s on one H200.", "HISS in our DFT code: both charges' relaxations, the points of both curves, and the searches for lower electronic states (156 atoms): 267 s on one H100.", "HISS relaxation of the perfect supercell, and band edges in the primitive cell, in our DFT code (156 atoms): 28 s on one H200.", "r²SCAN in our DFT code: both charges' relaxations, the points of both curves, and the searches for lower electronic states (156 atoms): 876 s on 32 vCPUs (AMD EPYC 9755).", "r²SCAN relaxation of the perfect supercell, and band edges in the primitive cell, in our DFT code (156 atoms): 12 s on one H200."]}